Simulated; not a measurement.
{"film": "amorphous In–Ga–Zn oxide (In:Ga:Zn = 4:2:3)", "defect": "an oxygen vacancy", "method": "Plane-wave PAW DFT in VASP 6.6.1, with the potentials In_d, Ga_d_GW, Zn, O and H, at 450 eV, in a periodic amorphous cell of about 72 metal atoms, made self-consistent at the one k-point (¼, ¼, ¼). Each run begins with a rough one in PBEsol, which in a charged cell gives a BRMIX warning, as it starts from neutral atoms. Every run is a single point at a structure that r²SCAN relaxed in our DFT code, in a cell that a learned potential had quenched. A defect's structure is a minimum from a search about one site. It needn't be the lowest there, nor its charge the stable one. The cell has one defect for about 100 O, and a uniform background cancels any charge. Its O are matched to the perfect film's by the least movement, which also names any vacant site, and a distance from the defect is from the nearest of that site and its H. r²SCAN and LAK are meta-GGAs, and HSE06 is a screened hybrid. A quadrupole coupling, as NMR sees it, is C_Q = eQV_zz/h, where V_zz is the largest principal value in size of the electric field gradient at the nucleus, with the atoms at rest and no spin. η is that tensor's asymmetry, from 0 to 1, and near 1 the sign of C_Q means little. Q is 2.85783 for ²H, −25.58 for ¹⁷O, 772 for ¹¹⁵In, 107 for ⁷¹Ga and 122 for ⁶⁷Zn, in mb (Pyykkö, Mol. Phys. 116, 1328, 2018), the last good to 8%. The cores are frozen, so their polarisation is left out. The atoms described are any H, any hydroxyl's O, the nearest metal to any H on metal and, where electrons are trapped, the nearby metal or pair of metals whose spheres gain most s electrons in r²SCAN. Beside an H, those must also match the metals that hold the electrons in our DFT code. If that leaves no O or no metal, the most changed one is added, which is that within 4 Å whose 1s level the defect moves most, up or down. In, Ga and Zn count as bonded to O within 2.65, 2.35 and 2.5 Å, and to H within 2.45, 2.2 and 2.25, and H to O within 1.3.", "film's_making": "The film is modelled by 6 cubic, periodic and stoichiometric cells of 168 atoms, with no surface and no hydrogen of their own. A learned potential cooled each from a melt, at 10 K/ps from 1,900 to 700 K, at no pressure. 2 more of this film's cells were dropped for beginning to crystallise. r²SCAN relaxed the cells to zero pressure, though a cube keeps a shear stress of about 1 GPa, and aged them: it put a vacancy (neutral, and +2) or a proton at each O, or a hydride beside each metal atom, relaxed, undid that and relaxed again, and kept any form that was over 0.04 eV lower with no O–O or metal–metal bond. A wider search can still find lower ones. A sputtered or ALD film isn't made so, and its structure may differ.", "known_errors": "Against PySCF's r²SCAN with all electrons in 11 small molecules, the gradients at In, Ga and Zn were on average 10 to 12% too small with the usual potentials, and 2 to 4% with semicore ones, which free the next s and p shells. With either they were about 4% too small at O, and 3% too large at H. In four cells of amorphous InGaZnO₄, semicore potentials raised In's by 10%, Ga's by 9% and Zn's by 4%. No value here is corrected for that. In five defects' cells with the usual potentials, a cutoff of 600 eV or four k-points moved an element's in r²SCAN by under 1% on average. No larger cell was tried, and no second code has repeated a film.", "lab_check": "Against seven measured couplings of Zn, Ga and O in crystalline oxides and hydroxides, r²SCAN's median miss was 20%, which misses our bar of 15%, LAK's 20% and HSE06's 18%. r²SCAN's were 20 to 26% too small at three Ga, 43% at the one Zn, and up to 17% too large at three O. With semicore potentials, which we tried afterwards, its median miss was 18%. We found none at In or H, or in a film.", "series": "Quadrupole couplings: oxygen vacancies in amorphous In–Ga–Zn oxide (In:Ga:Zn = 4:2:3)", "cell": {"name": "cell 1, site 120", "atoms_with_no_defect": "In32 Ga16 Zn24 O96", "side_Å": 12.83, "film's_density_g/cm³": 6.04}, "charge": "+2", "metals_about_the_vacant_site_in_the_perfect_film": "InGa2Zn", "atoms_within_4_Å_of_the_defect_or_described_below,_by_their_numbers_in_this_cell,_xyz_in_Å": "the vacant site: 0.00 0.00 0.00; O 108: 0.42 0.15 -2.11; O 141: -0.82 -0.79 1.88; In 30: 2.20 0.01 0.00; Ga 35: -0.35 1.01 1.94; Ga 39: -0.99 -2.10 0.61; O 90: 1.45 1.12 1.64; O 111: 1.58 -1.87 0.74; O 135: -0.51 -2.38 -1.25; O 91: -1.60 2.14 1.38; Zn 57: -0.40 1.88 -2.45; Ga 44: -0.45 -1.30 -2.85; Zn 65: -2.62 1.85 -0.26; O 163: -2.92 0.40 -1.54; O 79: -1.24 2.97 -1.14; O 144: 2.71 2.06 -0.77; O 76: -2.78 -2.32 0.21; In 8: 1.27 -3.46 -0.66; O 139: 3.33 -0.60 -1.85; O 99: -0.38 -3.80 1.09; In 27: 1.52 -2.33 2.87", "about_this_form": ["This form is a minimum in r²SCAN, but not in HSE06. Relaxing it in HSE06 in our DFT code led to another structure, with a move of 0.7 Å. All values here, HSE06's included, are at r²SCAN's structure."], "nuclei": [{"nucleus": "¹⁷O of atom 111", "is": "the most changed O within 4 Å", "neighbours_(and_how_many_O_each_metal_has)": "In at 2.11 Å (5 O), In at 2.14 Å (6 O), In at 2.18 Å (5 O)", "from_the_defect_Å": 2.56, "in_the_perfect_film": "In at 2.10 Å (6 O), In at 2.12 Å (6 O), In at 2.13 Å (6 O)", "moved_from_there_Å": 0.49, "in_the_perfect_film_in_r²SCAN": {"C_Q_MHz": 4.34, "η": 0.11}, "C_Q_MHz": {"r²SCAN": 4.78, "LAK": 4.42, "HSE06": 5.07}, "η": {"r²SCAN": 0.49, "LAK": 0.54, "HSE06": 0.47}}, {"nucleus": "⁶⁷Zn of atom 65", "is": "the most changed metal within 4 Å", "neighbours": "O at 1.95, 1.95, 1.98 and 1.99 Å; nearest metal Zn at 2.75 Å", "from_the_defect_Å": 3.22, "in_the_perfect_film": "O at 1.92, 2.00, 2.01 and 2.08 Å; nearest metal Zn at 2.63 Å", "moved_from_there_Å": 0.38, "in_the_perfect_film_in_r²SCAN": {"C_Q_MHz": 20.5, "η": 0.91}, "C_Q_MHz": {"r²SCAN": 19.3, "LAK": 19.7, "HSE06": 19.6}, "η": {"r²SCAN": 0.67, "LAK": 0.65, "HSE06": 0.71}}], "other_atoms_within_4_Å": {"columns": "the atom (and its neighbours), its distance from the defect in Å, C_Q in MHz in the perfect film in r²SCAN, the same here in r²SCAN, LAK and HSE06, and η here in r²SCAN", "rows": ["O 108 (GaZn, was InGaZn) 2.16 -3.40 4.51 -4.28 4.69 0.96", "O 141 (Ga2Zn, was InGa2Zn) 2.19 1.92 5.12 4.77 5.30 0.76", "In 30 (5 O, was 6 O) 2.20 139 234 232 248 0.19", "Ga 35 (4 O, was 5 O) 2.21 -18.8 -24.7 -24.6 -25.8 0.64", "Ga 39 (4 O, was 5 O) 2.40 -15.5 21.0 21.1 21.7 0.36", "O 90 (In2Ga) 2.46 4.68 5.68 5.27 5.95 0.38", "O 135 (In2Ga2) 2.74 2.84 -2.07 -1.97 -2.16 0.82", "O 91 (GaZn2, was InGaZn2) 3.01 -2.95 3.71 3.53 3.80 0.72", "Zn 57 (4 O) 3.11 30.0 23.3 23.6 23.8 0.85", "Ga 44 (4 O) 3.17 20.3 29.1 29.1 30.2 0.59", "O 163 (GaZn2, was GaZn3) 3.33 3.61 4.03 3.77 4.18 0.79", "O 79 (Zn4) 3.41 -2.55 -2.20 -2.11 -2.24 0.71", "O 144 (In3Zn) 3.49 2.70 2.76 2.53 2.93 0.80", "O 76 (InGaZn2) 3.63 2.82 2.01 1.83 2.04 0.53", "In 8 (6 O) 3.75 -106 159 157 167 0.61", "O 139 (In4) 3.86 1.87 1.97 1.84 2.13 0.12", "O 99 (In2Ga2, was InGa2) 3.97 3.41 3.78 3.56 4.01 0.43", "In 27 (5 O, was 6 O) 3.99 -237 -264 -261 -278 0.75"]}, "run_times": ["r²SCAN ground state, with core levels and field gradients, in VASP, 2 runs (167 to 168 atoms): 425 to 820 s each on 16 vCPUs (AMD EPYC, Intel Xeon).", "LAK ground state, with core levels and field gradients, in VASP (167 atoms): 985 s on 16 vCPUs (AMD EPYC).", "HSE06 ground state, with core levels and field gradients, in VASP (167 atoms): 3,256 s on 16 vCPUs (AMD EPYC)."]}